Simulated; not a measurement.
{"formula": "Rb3Ti3P7S25", "space_group": "P6_3", "property": "effective masses", "method": {"name": "r²SCAN+rVV10 without spin–orbit coupling or phonons, as the bare bands' conductivity masses, averaged over each edge's carriers at 300 K", "program": "The DFT code and BoltzTraP2 26.3.1"}, "notes": ["A carrier's mass is the harmonic mean over directions.", "The distance to the next band is the least at one k-point, among the states within 0.1 eV of the edge.", "A density-of-states mass gives the effective density of states at 300 K, and can lie under the conductivity mass where a band isn't parabolic.", "The remaining notes are on the crystal's structure and ground state.", "The gap in r²SCAN+rVV10 is typically 20 to 30% too narrow, by our tests."], "caution": "Some of these results are doubtful; see the notes after them.", "structure": {"cell": {"a": 18.299, "c": 6.825}, "sites": [["Rb", "6c", 0.1222, 0.5161, 0], ["Ti", "6c", 0.082, 0.7734, 0.6086], ["P", "2b", "1/3", "2/3", 0.5024], ["P", "6c", 0.0632, 0.2588, 0.3896], ["P", "6c", 0.1308, 0.6374, 0.5053], ["S", "2b", "1/3", "2/3", 0.7875], ["S", "6c", 0.0629, 0.8198, 0.9222], ["S", "6c", 0.0673, 0.8704, 0.3979], ["S", "6c", 0.07, 0.3163, 0.1271], ["S", "6c", 0.0742, 0.6838, 0.3272], ["S", "6c", 0.085, 0.5151, 0.5074], ["S", "6c", 0.1181, 0.3471, 0.6039], ["S", "6c", 0.138, 0.6908, 0.772], ["S", "6c", 0.2542, 0.7028, 0.3604]], "relaxed_in": "r²SCAN+rVV10", "starting_structure": "a calculated one from the Open Quantum Materials Database"}, "values": {"electron_mass_mₑ": 5.9, "electron_masses_by_direction_mₑ": {"in the ab plane": 18, "along c": 2.5}, "electron_density_of_states_mass_mₑ": 4.6, "effective_density_of_conduction_states_at_300_K_per_cm3": 2.5e+20, "conduction_bottom_at": "Γ", "distance_to_the_next_conduction_band_eV": 0.0, "hole_mass_mₑ": 3.8, "hole_masses_by_direction_mₑ": {"in the ab plane": 42, "along c": 1.4}, "hole_density_of_states_mass_mₑ": 3.2, "effective_density_of_valence_states_at_300_K_per_cm3": 1.5e+20, "valence_top_at": "Γ", "distance_to_the_next_valence_band_eV": 0.0}, "ground_state": {"method": "r²SCAN+rVV10", "program": "dft", "energy_above_hull_meV_per_atom": 0, "magnetic_order": "none"}, "notes_on_the_results": {"notes": ["A check of the slopes at some points suggests that the interpolation makes the electrons about 8% too light."], "on_the_method": {"known_error": "We have no test on bands as narrow as its electrons' and holes', whose masses depend strongly on the functional, and whose real carriers often hop as small polarons."}}, "run_times": {"this_property": ["r²SCAN+rVV10 single point with band energies, 5 runs (76 atoms, 16 k-points): from 88 s (bands at 12 k-points) to 31 min (bands at 320 k-points) on 16 vCPUs (Intel Xeon), summing to 59 min.", "BoltzTraP2, band interpolation and Boltzmann transport (76 atoms, 23 bands, 212 irreducible k-points): 3 s on 4 vCPUs (AMD EPYC).", "Together these used 16 vCPU-hours."]}}